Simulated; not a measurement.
{"formula": "Ag2InBSe4", "space_group": "I-4", "property": "quasiparticle band gap", "method": {"name": "G₀W₀ from r²SCAN with the DFT code's correction for the incomplete basis, without phonons or spin–orbit coupling, but for the values that name the coupling", "program": "The DFT code, with the basis correction from", "known_error": "In our tests on 29 compounds of Ag, G₀W₀ from r²SCAN with the basis correction and the self-energy's diagonal alone missed 16 measured band gaps by 0.2 eV on average (by 7% in the median) and by 0.4 at worst, and was too wide in 4 and too narrow in 12. It lay from 0.27 eV below to 0.70 eV above the 13 measured optical gaps, which excitons can lower, and differed from them by 9% in the median. Spin–orbit coupling was included in those tests."}, "notes": ["For the gap with spin–orbit coupling, each band edge is moved as the coupling moves it in r²SCAN.", "Coordinates of k are in the reciprocal axes of the conventional cell."], "values": {"band_gap_eV": 1.71, "gap_type": "indirect", "valence_top_at": "near k = (0.55, 0, 0)", "conduction_bottom_at": "Γ", "least_direct_gap_eV": 1.81, "least_direct_gap_at": "Γ", "numerical_error_eV": 0.25, "quasiparticle_weight_at_valence_top": 0.76, "quasiparticle_weight_at_conduction_bottom": 0.79, "gap_between_the_same_states_in_r²SCAN_eV": 0.94, "gap_between_the_same_states_with_bare_exchange_eV": 7.3, "band_gap_with_spin_orbit_eV": 1.7, "gap_type_with_spin_orbit": "indirect, but nearly direct", "valence_top_with_spin_orbit_at": "near k = (0.01, 0.55, 0)", "least_direct_gap_with_spin_orbit_eV": 1.76}, "structure": {"cell": {"a": 5.929, "c": 10.691}, "sites": [["Ag", "2a", 0, 0, 0], ["Ag", "2c", 0, 0.5, 0.25], ["In", "2b", 0, 0, 0.5], ["B", "2d", 0, 0.5, 0.75], ["Se", "8g", 0.2073, 0.2938, 0.8573]], "relaxed_in": "r²SCAN", "starting_structure": "a calculated one, made by putting other elements into a structure from the Materials Project or the Crystallography Open Database and relaxing it with the learned potential PET-OMat"}, "ground_state": {"method": "r²SCAN", "program": "dft", "energy_above_hull_meV_per_atom": 32, "band_gap_eV": 0.94, "magnetic_order": "none"}, "notes_on_the_results": {"notes": ["On 64 k-points, with the screening and the empty bands cut off at 100 eV, G₀W₀'s gap is an unconverged 1.43 eV between the final edge states. Extrapolating the mesh, from 32 and 64 points, changes that by +0.05 eV. The DFT code's own correction for the incomplete basis, taken from two further runs on that finer mesh, one without it and one with it and with the program's own choice of bands and screening cutoff, changes it by +0.23 eV. An edge lies between the mesh's points, where the correction is interpolated. The numerical error is about ±0.25 eV, mostly from the basis. The basis's share of that error isn't measured for this crystal, but is taken as 40% of the correction, and at least 0.25 eV.", "The compact d levels of Ag converge very slowly with the basis in GW, so where they form a band edge, the gap rests on the DFT code's correction for that basis, and may be off by a few tenths of an eV.", "Spin–orbit coupling changes r²SCAN's gap by under 0.02 eV.", "As is usual, this G₀W₀ takes only the self-energy's diagonal, and linearises the quasiparticle equation. The weights Z are from the runs without the basis correction.", "The DFT code gives the quasiparticle levels and their correction for the basis, and our own scripts extrapolate them in k-points and interpolate them onto a denser mesh of k-points."]}, "run_times": {"this_property": ["G₀W₀@r²SCAN quasiparticle energies with their ground state (8 atoms, 32 k-points, 486 bands, 100 eV screening cutoff): 35 s on 4 vCPUs (AMD EPYC).", "G₀W₀@r²SCAN quasiparticle energies with their ground state (8 atoms, 4×4×4 k-mesh, 486 bands, 100 eV screening cutoff): 20 s on 16 vCPUs (AMD EPYC).", "r²SCAN single point with band energies, 2 runs (8 atoms, 128 k-points): 11 s (bands at 11 k-points) and 12 s (bands at 2 k-points) on 4 vCPUs (AMD EPYC).", "G₀W₀@r²SCAN quasiparticle energies without the basis correction, with their ground state (8 atoms, 4×4×4 k-mesh, 486 bands, 100 eV screening cutoff): 4.7 min on 4 vCPUs (Intel Xeon).", "G₀W₀@r²SCAN quasiparticle energies with the basis correction, with their ground state (8 atoms, 4×4×4 k-mesh, 312 bands, 100 eV screening cutoff): 4.0 min on 4 vCPUs (Intel Xeon).", "r²SCAN+SOC single point with band energies (8 atoms, 75 k-points, with a search for the band edges over many further k-points): 17 s on 16 vCPUs (AMD EPYC).", "Together these used 48 vCPU-minutes."]}}